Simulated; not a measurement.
{"formula": "BiVO4", "space_group": "I4_1/a", "property": "relaxed structure and ground state", "method": {"name": "vdW-DF3-opt2", "program": "VASP 6.6.1", "in_general": "The crystal is relaxed with density functional theory in VASP, a plane-wave PAW code, using vdW-DF3-opt2, a nonlocal van der Waals functional, with spin. DFT starts from a learned potential's guess (PET-MAD or PET-OMat) where that lies near the starting structure, and from the starting structure too where the guess goes far. A few collinear magnetic orders are tried wherever a moment survives, and the relaxation keeps the starting symmetry unless such an order lowers it. All this is at 0 K, for perfectly ordered crystals, without zero-point energy, spin–orbit coupling or a Hubbard U. VASP gives the energies, forces and stresses, and our own optimiser moves the atoms and the cell, with the stress corrected for the finite cutoff.", "caveats": ["Spin–orbit coupling, which is left out, may narrow this gap. In our tests on 266 insulators with bismuth, pooled over methods from PBE and r²SCAN to hybrids and G₀W₀, it took 0.45 eV off the gap in the median, and up to 1.7."]}, "structure": {"origin_choice": 2, "cell": {"a": 5.133, "c": 11.657}, "sites": [["Bi", "4a", 0, 0.25, 0.125], ["V", "4b", 0, 0.25, 0.625], ["O", "16f", 0.1394, -0.0007, 0.296]], "relaxed_in": "vdW-DF3-opt2", "starting_structure": "a calculated one from the Materials Project", "before_relaxation": {"space_group": "I4_1/a", "origin_choice": 2, "cell": {"a": 5.122, "c": 11.592}, "sites": [["Bi", "4a", 0, 0.25, 0.125], ["V", "4b", 0, 0.25, 0.625], ["O", "16f", 0.141, 0, 0.2959]]}}, "values": {"volume_Å3_per_atom": 12.8, "density_g_per_cm3": 7.01, "formation_energy_eV_per_atom": -2.139, "band_gap_eV": 2.13, "least_direct_gap_eV": 2.19, "magnetic_order": "none"}, "measured": ["Measured at 295 K, in space group C2/c: a = 7.247 Å, b = 11.697 Å, c = 5.090 Å and β = 134.22° (Sleight et al., Materials Research Bulletin, 1979; COD 9013437). The relaxed volume is 0.7% smaller. The relaxed crystal is more symmetric than the measured one: its cell's shape differs by strains of up to 1.1%, and its atoms are displaced by up to 0.10 Å."], "notes_on_the_results": {"notes": ["Relaxed BiVO₄: space group I4_1/a, 12 atoms in the primitive cell, 12.80 Å³ per atom, 7.01 g/cm³", "Neighbours: Bi has 8 O (4 at 2.44 and 4 at 2.48 Å) [BiO₈ triangular dodecahedron]. V has 4 O at 1.73 Å [VO₄ tetrahedron, angles 106 to 116°]. O has 1 V at 1.73 Å and 2 Bi at 2.44 and 2.48 Å. The shortest Bi–V distance is 3.63 Å, Bi–Bi 3.88 Å and V–V 3.88 Å.", "Formation energy: −2.139 eV per atom, from rhombohedral Bi (space group R-3m), bcc V (space group Im-3m) and O₂ molecules.", "Magnetism: no moments survive from a start with parallel spins.", "Band gap (vdW-DF3-opt2): 2.13 eV, indirect, from a point near k = (0.3, 0.37, 0) to a point near k = (0.09, 0.5, 0). The least direct gap is 2.19 eV, at a point near k = (0.11, 0.46, 0). Spin–orbit coupling, which is left out, may narrow this gap. In our tests on 266 insulators with bismuth, pooled over methods from PBE and r²SCAN to hybrids and G₀W₀, it took 0.45 eV off the gap in the median, and up to 1.7. Here k is in the reciprocal axes of the conventional cell."]}, "run_times": {"this_calculation": ["The learned potential PET-OMat, first guess at the structure, which DFT may not use (12 atoms): 10 s on 4 vCPUs (AMD EPYC).", "VASP, vdW-DF3-opt2 single point, 2 runs (12 atoms): 67 s (32 k-points, spin-polarised, light settings) and 76 s (128 k-points) on 16 vCPUs.", "The learned potential PET-OMat, finite-difference Hessian to precondition DFT's relaxation (12 atoms): 10 s on 4 vCPUs (AMD EPYC).", "VASP, vdW-DF3-opt2 relaxation (12 atoms, 32 k-points, 4 steps): 1.9 min on 16 vCPUs (Intel Xeon).", "VASP, vdW-DF3-opt2 single point with band energies (12 atoms, 75 k-points, bands at 132 k-points): 3.4 min on 16 vCPUs (AMD EPYC).", "Together these used 2.1 vCPU-hours."]}}